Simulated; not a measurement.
{"formula": "AcOF", "space_group": "R-3m", "property": "relaxed structure and formation energy", "method": {"name": "r²SCAN", "program": "dft", "known_error": "On oxides and halides in our tests, it missed measured formation enthalpies by 0.07 eV per atom and volumes by 1% on average."}, "notes": ["A learned potential took the relaxation's first steps, and DFT finished it. No distortion of lower symmetry was looked for, except any that an order of spins or orbitals brings, so the crystal may be unstable against one.", "The values with spin–orbit coupling rest on a further run, with no atom moved. All the others leave it out.", "The hull is built from a list of measured and predicted phases of these elements, in the same method. Most of those were relaxed by a learned potential and then loosely by DFT, which in a few left the potential's cell as it was.", "The formation energy is relative to fcc Ac, O₂ molecules and F₂ molecules.", "Actinium has no stable isotope, so this crystal is radioactive.", "The gap in r²SCAN is typically 20 to 30% too narrow, by our tests."], "structure": {"cell": {"a": 4.198, "c": 20.951}, "sites": [["Ac", "6c", 0, 0, 0.2423], ["O", "6c", 0, 0, 0.1229], ["F", "6c", 0, 0, 0.3707]], "relaxed_in": "r²SCAN", "before_relaxation": {"source": "a calculated one from the Open Quantum Materials Database", "space_group": "R-3m", "cell": {"a": 4.161, "c": 20.815}, "sites": [["Ac", "6c", 0, 0, 0.2423], ["O", "6c", 0, 0, 0.1232], ["F", "6c", 0, 0, 0.3709]]}}, "values": {"formation_energy_eV_per_atom": -4.134, "energy_above_hull_meV_per_atom": 0, "cohesive_energy_eV_per_atom": 6.55, "band_gap_eV": 4.38, "gap_is_direct": false, "least_direct_gap_eV": 4.81, "density_g_per_cm3": 8.17, "volume_Å3_per_atom": 17.76, "magnetic_order": "none", "formation_energy_with_spin_orbit_eV_per_atom": -4.128, "band_gap_with_spin_orbit_eV": 4.32, "least_direct_gap_with_spin_orbit_eV": 4.76, "dimensions_of_bonding": 3, "is_polar": false, "nearest_neighbours_Å": {"Ac–O": 2.5, "Ac–F": 2.67}, "neighbours": {"Ac": "4 O (1 at 2.50 and 3 at 2.51 Å) and 4 F (3 at 2.67 and 1 at 2.69 Å) [AcO₄F₄ cube]", "O": "4 Ac (1 at 2.50 and 3 at 2.51 Å)", "F": "4 Ac (3 at 2.67 and 1 at 2.69 Å)"}, "shortest_distances_of_other_pairs_Å": {"Ac–Ac": 3.99}, "lowest_mixture_of_other_formulas": [{"formula": "Ac5O4F7", "space_group": "C2", "share_of_atoms": 0.762, "formation_energy_eV_per_atom": -4.224, "structure_is_by_analogy": true}, {"formula": "Ac2O3", "space_group": "P-3m1", "share_of_atoms": 0.238, "formation_energy_eV_per_atom": -3.6, "structure_is_from": "the Materials Project"}], "energy_above_that_mixture_meV_per_atom": -59}, "measured": ["Measured on AcOF (CaF2 type, Fm-3m): density 8.28 g/cm³ (X-ray density from lattice constants, X-ray diffraction).", "Measured on AcFO (Fm-3m): density 8.28 g/cm³ (298 K)."], "notes_on_the_results": {"notes": ["Through its 4 O and 4 F, Ac shares edges with 12 Ac.", "Another structure of this formula, one built by analogy with a form of LaOF, in space group P4/nmm, is level with the crystal, and has nearly the same volume.", "The relaxed crystal is itself among the listed phases, one built by analogy with a form of LaOF.", "No moments survive from a start with parallel spins.", "The band gap is indirect, from a point near k = (0.33, 0.33, 0.5) to Γ. The least direct gap lies at a point near k = (0.34, 0.33, 0.08). Here k is in the reciprocal axes of the conventional cell."]}, "run_times": {"relaxation_and_ground_state": ["The learned potential PET-MAD, first guess at the structure, which DFT may not use (6 atoms): 12 s on 4 vCPUs (AMD EPYC).", "r²SCAN single point, 3 runs (6 atoms): from 6 s (64 k-points) to 20 s (108 k-points, spin-polarised) on 4 vCPUs (Intel Xeon), summing to 40 s.", "r²SCAN relaxation (6 atoms, 108 k-points, 7 steps): 26 s on 4 vCPUs (Intel Xeon).", "r²SCAN single point with band energies, 3 runs (6 atoms, 108 k-points): from 10 s (bands at 33 k-points) to 12 s (bands at 69 k-points) on 4 vCPUs (Intel Xeon), summing to 33 s.", "r²SCAN+SOC single point with band energies (6 atoms, 64 k-points, bands at 12 k-points): 35 s on 4 vCPUs (Intel Xeon).", "Together these used 9.7 vCPU-minutes."]}}